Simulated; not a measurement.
{"formula": "Mg2Ni6C", "space_group": "P4/mmm", "property": "orbital make-up of the electronic states", "method": {"name": "r²SCAN, with Löwdin's projections of the states", "program": "our DFT code", "known_error": "In our tests on 61 crystals, our DFT code and VASP agreed within 0.05 eV on a centre and 1 point on a share nine times in ten, but another choice of orbitals often changes a share by 10 to 60% of itself, and typically moves a centre by 0.1 eV, or by 0.3 for an early metal's d and 0.7 for a metal's p."}, "notes": ["Our DFT code projects the states on free atoms' orbitals, made orthogonal by Löwdin's method, and our own script averages over energy, so counts and shares are approximate.", "A shell's centre is the mean energy of the middle 80% of its filled states, over all its element's atoms, and its marks are the means around their 10% and 90% points. Its count includes its share of the bonds, so a formally empty shell has one too.", "Energies are from the Fermi level, and states are counted down to −12 eV, or −17 for C 2p. A shell may have gaps between its marks, so its centre is a mean and needn't be a level. Weight in a distant band can pull a mark far out, and the centre too.", "Densities of states are of both spins, and are converged to about 5%, except beside narrow peaks and in dips. Those at the Fermi level are averaged over about 0.1 eV, so beside a steep edge they take in its tail.", "The rest of the states lies in shells that aren't named, such as most elements' outer s, or in no orbital, as between the atoms. Most metals' empty p shells aren't projected on, so their neighbours' counts and shares take in part of that weight."], "caution": "The crystal's structure or ground state is in some doubt; see the notes after the results.", "values": {"filled_shells": {"Ni 3d": {"electrons_per_atom": 8.9, "centre_eV": -1.95, "lower_mark_eV": -3.7, "upper_mark_eV": -0.7}, "C 2p": {"electrons_per_atom": 3.6, "centre_eV": -6.0, "lower_mark_eV": -7.4, "upper_mark_eV": -2.9}}, "states_at_the_fermi_level_per_eV_per_atom": 0.14, "mean_states_per_eV_per_atom_in_ranges_from_the_fermi_level": {"−1.5 to 0 eV": 1.6, "−0.3 to 0 eV": 0.48, "0 to 0.3 eV": 0.26, "0 to 1.5 eV": 0.37}, "shares_at_the_fermi_level_percent": {"Ni 3d": 71, "C 2p": 5, "the rest": 24}, "states_at_the_fermi_level_per_eV_per_atom_of_its_element": {"Ni 3d": 0.15, "C 2p": 0.063}}, "structure": {"cell": {"a": 3.761, "c": 7.072}, "sites": [["Mg", "2g", 0, 0, 0.2597], ["Ni", "2e", 0, 0.5, 0.5], ["Ni", "2f", 0, 0.5, 0], ["Ni", "2h", 0.5, 0.5, 0.2637], ["C", "1c", 0.5, 0.5, 0]], "relaxed_in": "r²SCAN", "starting_structure": "a calculated one, made by putting other elements into a structure from the Materials Project or the Crystallography Open Database and relaxing it with the learned potential PET-OMat"}, "ground_state": {"method": "r²SCAN", "program": "our DFT code", "energy_above_hull_meV_per_atom": 65, "magnetic_order": "antiferromagnetic"}, "notes_on_the_results": {"notes": ["Within 1.5 eV of the Fermi level the density of states, per eV and atom and averaged over about 0.1 eV, is highest (2.53) at −1.05 eV. Within 1.5 eV of the Fermi level it is lowest (0.13) at +0.05 eV.", "The remaining notes are on the crystal's structure and ground state.", "The crystal lies 65 meV per atom above another structure of this formula, one from Alexandria in space group Fm-3m.", "DFT often gives a metal weak moments that the real one lacks, so this one's may not be real."]}, "run_times": {"this_property": ["Our DFT code, r²SCAN single point with density of states (18 atoms, 300 k-points, 1,620-point k-mesh for the density of states, spin-polarised): 1.8 min on 16 vCPUs (AMD EPYC)."]}}